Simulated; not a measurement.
{"formula": "Li2Ac3OsO9", "space_group": "P-3m1", "property": "Bader charges", "method": {"name": "r²SCAN, with Bader's analysis of the density", "program": "our DFT code", "known_error": "In our tests on over 100 crystals, our DFT code's and VASP's mean charges of an element differed by 0.01 e in the median, and by about 0.3 e at most, in perchlorates, where our DFT code's match a calculation with all the electrons."}, "notes": ["Sites are numbered by element in the order of the structure's list, and are given only where an element's atoms differ by 0.05 e or more.", "A Bader charge is not an oxidation state: in a salt it's usually smaller, and in an alloy it also counts how the atoms share the space.", "Our own script averages the atoms' charges, and gives any maximum of the density on a bond between two like atoms of a non-metal or metalloid to those atoms.", "Electrons between the atoms, as in an electride, count as an atom's unless the density has a maximum there.", "The values leave out spin–orbit coupling.", "The remaining notes are on the crystal's structure and ground state.", "Without a U, r²SCAN can turn an insulating oxide or halide with moments into a metal.", "The magnetic orders were compared without spin–orbit coupling, which is strong on Os, and can change which is lowest.", "r²SCAN can give a metal moments that are too large, or that the real one lacks, and can choose the wrong order."], "caution": "The crystal's structure or ground state is in some doubt; see the notes after the results.", "values": {"mean_charges_e": {"Li": 0.89, "Ac": 2.27, "Os": 2.66, "O": -1.25}, "charges_of_unlike_sites_e": {"O1": -1.42, "O2": -1.17}, "mean_basin_volumes_Å3": {"Li": 2.7, "Ac": 20.4, "Os": 9.1, "O": 12.6}}, "structure": {"cell": {"a": 5.61, "c": 6.922}, "sites": [["Li", "2d", "1/3", "2/3", 0.166], ["Ac", "1a", 0, 0, 0], ["Ac", "2d", "1/3", "2/3", 0.7288], ["Os", "1b", 0, 0, 0.5], ["O", "3e", 0.5, 0, 0], ["O", "6i", 0.157, 0.843, 0.3404]], "relaxed_in": "r²SCAN", "starting_structure": "a calculated one from the Alexandria database"}, "ground_state": {"method": "r²SCAN", "program": "our DFT code", "energy_above_hull_meV_per_atom": 47, "magnetic_order": "ferromagnetic"}, "notes_on_the_results": {"notes": ["The remaining notes are on the crystal's structure and ground state.", "The Os ions lie on a symmetry axis and, by a rough count from the net moment, may have their d level partly filled. Uniform strains that split it led to no clearly lower state, but no run started from a Jahn–Teller distortion that alternates from ion to ion. So r²SCAN could have missed a gap that needs such a distortion, or an order of the orbitals or charges."]}, "run_times": {"this_property": ["Our DFT code, r²SCAN single point with Bader charges (15 atoms, 1,152 k-points, spin-polarised): 3.7 min on 16 vCPUs (Intel Xeon)."]}}